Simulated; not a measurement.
{"fragment": "CCHCHCCHC", "formula": "C6H3", "face": "Ni(111)", "about": "Part of a network of reactions for the thermal atomic layer deposition of Ni on itself. The slab was cut from the crystal at rev-vdW-DF2's lattice (a = 3.497 Å), and is 6.1 Å thick, with its lowest 50% of atoms held. It's a magnet in rev-vdW-DF2, with up to 0.7 μB on an atom, and the learned potentials that proposed its structures take no spin. In rev-vdW-DF2's tests of this slab with Cl, CO and an adatom, a finer k-mesh than the energies' moved an energy of adsorption by up to 0.01 eV (0.8%), a wider cell (where the site was the same) by 0.007 eV (0.4%), and more held layers by 0.01 eV (0.6%), where the percentages are of those energies' mean size. r²SCAN+rVV10 makes the clean slab a stronger magnet than rev-vdW-DF2 does (0.81 μB an atom against 0.65), and can stand apart on it: counted from CH₄ and H₂, it puts a C atom 0.48 eV higher, against at most 0.13 on the pure metals without spin.", "method": "Plane-wave PAW DFT. rev-vdW-DF2 made the structures and vibrations, from starts that learned potentials proposed, and r²SCAN+rVV10, optB88-vdW and RPBE are single points on those structures. optB88-vdW is close kin to rev-vdW-DF2, so their agreement shows little, and RPBE has no dispersion, so it binds large fragments too weakly. A star marks what is adsorbed. Each fragment is alone in its cell on a clean face, where a film that grows is crowded and rough. Energies are electronic, with no zero-point energy unless they say so. The slab is Ni64, with its lowest 32 atoms held, in a cell of 0.85 nm² by 22.5 Å, with a dipole correction. Its k-mesh is 2×2 shifted for structures and 3×3 shifted for energies, which are extrapolated from a Gaussian smearing of 0.2 eV. Each energy had a search for lower electronic states. rev-vdW-DF2's also tested for a magnet, and the other methods have spin only where it found one. Free molecules and solids were relaxed in rev-vdW-DF2 too, in cells and meshes of their own, and each method has one cutoff for them and the slab. Atoms count as bonded within 1.22 times the sum of their covalent radii plus 0.1 Å, and hollows of different stacking aren't told apart. Wavenumbers are with the slab held still, so by the reduced mass the stretch of a bond to one of its atoms is too low, by up to about half where that atom is much the lighter.", "search": "The learned potential PET-MAD relaxed 112 starts, which were made by docking it at random sites. It then tried 96 changes to the lowest. Another learned potential relaxed 144 more starts. DFT relaxed 5 of the proposed structures.", "known_errors": ["Against 9 binding energies of H, O and small molecules on Ru, Rh and Ir, derived from measurements, the mean absolute error was 0.33 eV (29% of the mean size) in rev-vdW-DF2, 0.49 (43%) in r²SCAN+rVV10, 0.33 (29%) in optB88-vdW and 0.29 (25%) in RPBE. In rev-vdW-DF2, all of them were too strong. RPBE's error is mostly that of NH₃ and two alkanes, which it binds too weakly or not at all. In rev-vdW-DF2, 7 differences between them of over 0.2 eV (0.61 on average) were 25% off, and 100% had the right sign. So rev-vdW-DF2 missed our pass mark (0.2 eV and 25%, with differences under 50% off and 85% right in sign). Trends between faces are barely tested. No measured case had a halogen, a precursor or a large ligand, or was on Mo or a compound.", "A random 75 early fragments were searched again, about three times as hard and from another seed. In rev-vdW-DF2 that found a state over 0.1 eV lower (3% of a mean formation energy) in 6 of them, by at most 0.8 eV. The larger ones among them had had about 50 to 65 starts on PET-MAD, where later ones have 112."], "first_starts_that_became_something_else_on_PET-MAD": {"cyclo[CCCHCCHCH]*": 3, "CHCCCHCHC*": 1, "CCHCCHCC* + H*": 1, "cyclo[C(CHC)CCHCH]*": 1}, "formation_energy_eV": {"reaction": "6 CH4(g) → CCHCHCCHC* + 10.5 H2(g)", "rev-vdW-DF2": 7.14, "r²SCAN+rVV10": 8.15, "optB88-vdW": 7.19, "RPBE": 9.2, "range": "2.06 eV, 26% of their mean size (1.01 eV without RPBE)", "signs": "agree"}, "in_rev-vdW-DF2": {"bonded": "C to 3 Ni (×2); C to 1 Ni; C to 2 Ni", "bonds_to_the_slab_Å": {"C1–Ni(s)": [1.8, 1.83, 1.94], "C2–Ni(s)": [2.17], "C4–Ni(s)": [1.95, 2.24], "C9–Ni(s)": [1.82, 1.85, 1.88]}, "own_bonds_Å": {"C1–C2": 1.41, "C2–H3": 1.1, "C2–C4": 1.42, "C4–C5": 1.43, "C5–H6": 1.1, "C5–C7": 1.38, "C7–H8": 1.09, "C7–C9": 1.41}, "bader_charge_e": -1.02, "bader_charges_e": {"C1": -0.44, "C2": -0.05, "H3": 0.05, "C4": -0.23, "C5": -0.0, "H6": 0.04, "C7": -0.01, "H8": 0.06, "C9": -0.44}, "work_function_eV": {"clean": 5.33, "with_it": 4.51}, "d_band_centre_of_the_bonded_atoms_when_clean_eV": -1.46, "moment_of_the_cell_μB": {"clean": 41.45, "with_it": 38.0}, "largest_move_of_a_slab_atom_Å": 0.18, "wavenumbers_cm-1": "109 173 212 278 329 361 411 423 451 483 510 596 714 724 832 886 1015 1132 1150 1161 1230 1319 1389 1418 2981 3023 3049", "poses_and_their_eV_above_it_on_the_structures_mesh": [["C to 3 Ni (×2); C to 1 Ni; C to 2 Ni", 0.0], ["C to 3 Ni (×3); C to 1 Ni (×3)", 0.02], ["C to 3 Ni (×3); C to 1 Ni (×3)", 0.11], ["C to 3 Ni (×2); C to 1 Ni (×3); C to 2 Ni", 0.13]], "structure_Å": "C1 0.00 0.00 1.18; C2 0.38 -0.94 2.16; H3 -0.20 -1.08 3.09; C4 1.45 -1.81 1.82; C5 1.90 -2.74 2.82; H6 1.79 -2.43 3.86; C7 2.45 -3.98 2.54; H8 2.78 -4.63 3.36; C9 2.51 -4.44 1.21; Ni(s) -1.29 0.62 0.08; Ni(s) -0.04 -1.64 0.15; Ni(s) 1.24 0.65 0.00; Ni(s) 2.45 -1.54 0.17; Ni(s) 2.45 -5.88 0.09; Ni(s) 1.22 -3.75 0.03; Ni(s) 3.74 -3.70 0.04"}, "run_times": ["a search for a fragment's poses with the learned potential PET-MAD (73 atoms): 464 s on 16 vCPUs (Intel Xeon).", "relaxations with a learned potential, and not DFT (73 atoms): 31 s on one shared H100.", "rev-vdW-DF2 relaxation of a slab, 6 runs (64 to 73 atoms): 78 to 346 s each on 16 vCPUs (AMD EPYC, Intel Xeon).", "rev-vdW-DF2 single point on a slab, with a search for lower electronic states, 4 runs (64 to 73 atoms): 145 to 210 s each on 16 vCPUs (AMD EPYC, Intel Xeon).", "r²SCAN+rVV10 single point on a slab, with a search for lower electronic states, 2 runs (64 to 73 atoms): 550 to 638 s each on 16 vCPUs (AMD EPYC, Intel Xeon).", "optB88-vdW single point on a slab, with a search for lower electronic states, 2 runs (64 to 73 atoms): 158 to 223 s each on 16 vCPUs (AMD EPYC).", "RPBE single point on a slab, with a search for lower electronic states, 2 runs (64 to 73 atoms): 124 to 316 s each on 16 vCPUs (AMD EPYC, Intel Xeon).", "rev-vdW-DF2 force constants of an adsorbate by finite differences in the DFT code, 2 runs (73 atoms): 846 to 864 s each on 16 vCPUs (AMD EPYC)."]}